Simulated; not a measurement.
{"formula": "YTi2Pt9", "space_group": "P4/mmm", "property": "relaxed structure and formation energy", "method": {"name": "r²SCAN", "program": "our DFT code", "known_error": "On alloys and other crystals with few anions or none in our tests, it missed measured formation enthalpies by 0.05 eV per atom and volumes by 1.5% on average. Its competing phases and elements may have used any of our builds. Put on one zero, their energies agreed within 0.13 meV per atom in nine of ten, but about one magnetic run in fifty ended in another state."}, "notes": ["A learned potential took the relaxation's first steps, and DFT finished it. No distortion of lower symmetry was looked for, except any that an order of spins or orbitals brings, so the crystal may be unstable against one.", "The values with spin–orbit coupling rest on a further run, with no atom moved. All the others leave it out. In our tests on six compounds, our DFT code and VASP differed by 0.01 eV per atom on average in the coupling's effect on the formation energy.", "The hull is built from a list of measured and predicted phases of these elements, in the same method. Most of those were relaxed by a learned potential and then loosely by DFT, which in a few left the potential's cell as it was.", "In our tests the cohesive energies of 22 transition metals missed by 0.4 eV per atom on average, and a compound carries its elements' errors in proportion.", "The states at the Fermi level are averaged over about 0.1 eV.", "A label such as Pt1 counts that element's sites, in the structure's order.", "The formation energy is relative to hcp Y (ferromagnetic in r²SCAN, unlike the real metal; the moments lower that metal by about 40 meV per Y atom), ω-Ti (lower in r²SCAN than its usual form) and fcc Pt.", "Our list of phases has no other structure of this formula, so none was compared."], "structure": {"cell": {"a": 3.981, "c": 11.928}, "sites": [["Y", "1a", 0, 0, 0], ["Ti", "2g", 0, 0, 0.3353], ["Pt", "1c", 0.5, 0.5, 0], ["Pt", "2e", 0, 0.5, 0.5], ["Pt", "2h", 0.5, 0.5, 0.34], ["Pt", "4i", 0, 0.5, 0.1809]], "relaxed_in": "r²SCAN", "before_relaxation": {"source": "a calculated one from the Alexandria database", "space_group": "P4/mmm", "cell": {"a": 4.009, "c": 12.032}, "sites": [["Y", "1a", 0, 0, 0], ["Ti", "2g", 0, 0, 0.3356], ["Pt", "1c", 0.5, 0.5, 0], ["Pt", "2e", 0, 0.5, 0.5], ["Pt", "2h", 0.5, 0.5, 0.3399], ["Pt", "4i", 0, 0.5, 0.1808]]}}, "values": {"formation_energy_eV_per_atom": -0.978, "energy_above_hull_meV_per_atom": 0, "cohesive_energy_eV_per_atom": 6.36, "band_gap_eV": 0.0, "states_at_fermi_level_per_eV_per_atom": 0.32, "unenhanced_sommerfeld_coefficient_mJ_per_K2_per_mol_of_atoms": 0.76, "density_g_per_cm3": 17.04, "volume_Å3_per_atom": 15.76, "magnetic_order": "none", "formation_energy_with_spin_orbit_eV_per_atom": -0.951, "band_gap_with_spin_orbit_eV": 0.0, "states_at_fermi_level_with_spin_orbit_per_eV_per_atom": 0.33, "dimensions_of_bonding": 3, "is_polar": false, "nearest_neighbours_Å": {"Ti–Pt": 2.71, "Pt–Pt": 2.75, "Y–Pt": 2.82}, "neighbours": {"Y": "12 Pt (4 at 2.82 and 8 at 2.94 Å) [cuboctahedron]", "Ti": "12 Pt (4 at 2.71, 4 at 2.80 and 4 at 2.82 Å) [cuboctahedron]", "Pt1": "4 Y at 2.82 Å and 8 Pt at 2.94 Å [cuboctahedron]", "Pt2": "8 Pt (4 at 2.76 and 4 at 2.82 Å) and 4 Ti at 2.80 Å [cuboctahedron]", "Pt3": "8 Pt (4 at 2.75 and 4 at 2.76 Å) and 4 Ti at 2.82 Å [cuboctahedron]", "Pt4": "2 Ti at 2.71 Å, 8 Pt (2 at 2.75, 4 at 2.82 and 2 at 2.94 Å) and 2 Y at 2.94 Å [cuboctahedron]"}, "shortest_distances_of_other_pairs_Å": {"Ti–Ti": 3.93, "Y–Y": 3.98, "Y–Ti": 4.0}, "lowest_mixture_of_other_formulas": [{"formula": "YTiPt6", "space_group": "P4/mmm", "share_of_atoms": 0.667, "formation_energy_eV_per_atom": -1.001, "structure_is_from": "Alexandria"}, {"formula": "TiPt3", "space_group": "P6_3/mmc", "share_of_atoms": 0.333, "formation_energy_eV_per_atom": -0.919, "structure_is_from": "the Materials Project"}], "energy_above_that_mixture_meV_per_atom": -5}, "notes_on_the_results": {"notes": ["The relaxed crystal is itself among the listed phases, one from Alexandria.", "No lower state came from starting with parallel or opposed spins."]}, "run_times": {"relaxation_and_ground_state": ["The learned potential PET-MAD, first guess at the structure, which DFT may not use (12 atoms): 12 s on 4 vCPUs (AMD EPYC).", "Our DFT code, r²SCAN single point, 10 runs (12 atoms): from 10 s (200 k-points, light settings) to 29 s (243 k-points, spin-polarised, light settings) on 4 vCPUs (AMD EPYC), summing to 2.8 min.", "Our DFT code, r²SCAN single point, 4 runs (24 atoms, spin-polarised, light settings): from 14 s (100 k-points) to 22 s (128 k-points) on 16 vCPUs (AMD EPYC), summing to 71 s.", "Our DFT code, r²SCAN relaxation (12 atoms, 196 k-points, 5 steps): 9 s on 16 vCPUs (AMD EPYC).", "Our DFT code, r²SCAN single point with band energies (12 atoms, 256 k-points, bands at 126 k-points): 10 s on 16 vCPUs (AMD EPYC).", "Our DFT code, r²SCAN single point with density of states (12 atoms, 150 k-points, 1,200-point k-mesh for the density of states): 14 s on 16 vCPUs (AMD EPYC).", "Our DFT code, r²SCAN+SOC single point with density of states (12 atoms, 150 k-points, 1,200-point k-mesh for the density of states): 32 s on 16 vCPUs (AMD EPYC).", "Together these used 48 vCPU-minutes."]}}